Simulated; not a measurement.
{"formula": "Cu4ZnS4", "space_group": "I-42m", "property": "orbital make-up of the electronic states", "method": {"name": "r²SCAN, with Löwdin's projections of the states", "program": "our DFT code", "known_error": "In our tests on 61 crystals, our DFT code and VASP agreed within 0.05 eV on a centre and 1 point on a share nine times in ten, but another choice of orbitals often changes a share by 10 to 60% of itself, and typically moves a centre by 0.1 eV, or by 0.3 for an early metal's d and 0.7 for a metal's p."}, "notes": ["Our DFT code projects the states on free atoms' orbitals, made orthogonal by Löwdin's method, and our own script averages over energy, so counts and shares are approximate.", "A shell's centre is the mean energy of the middle 80% of its filled states, over all its element's atoms, and its marks are the means around their 10% and 90% points. Its count includes its share of the bonds, so a formally empty shell has one too.", "In our tests against measurement (in arXiv:1505.05245 and arXiv:2007.11150), r²SCAN put the d states of Zn and Cd 1.6 to 3.2 eV too high.", "Energies are from the Fermi level, and states are counted down to −12 eV, or −17 for Zn 3d and S 3p. A shell may have gaps between its marks, so its centre is a mean and needn't be a level. Weight in a distant band can pull a mark far out, and the centre too.", "Densities of states are of both spins, and are converged to about 5%, except beside narrow peaks and in dips. Those at the Fermi level are averaged over about 0.1 eV, so beside a steep edge they take in its tail.", "The rest of the states lies in shells that aren't named, such as most elements' outer s, or in no orbital, as between the atoms. Most metals' empty p shells aren't projected on, so their neighbours' counts and shares take in part of that weight."], "structure": {"cell": {"a": 5.329, "c": 10.676}, "sites": [["Cu", "4c", 0, 0.5, 0], ["Cu", "4e", 0, 0, 0.2477], ["Zn", "2a", 0, 0, 0], ["S", "8i", 0.2446, 0.2446, 0.3727]], "relaxed_in": "r²SCAN", "starting_structure": "a calculated one from the Alexandria database"}, "values": {"filled_shells": {"Cu 3d": {"electrons_per_atom": 9.6, "centre_eV": -2.36, "lower_mark_eV": -4.2, "upper_mark_eV": -0.9}, "Zn 3d": {"electrons_per_atom": 10.0, "centre_eV": -7.67, "lower_mark_eV": -7.8, "upper_mark_eV": -6.6}, "S 3p": {"electrons_per_atom": 5.0, "centre_eV": -3.74, "lower_mark_eV": -6.2, "upper_mark_eV": -0.6}}, "states_at_the_fermi_level_per_eV_per_atom": 0.55, "mean_states_per_eV_per_atom_in_ranges_from_the_fermi_level": {"−1.5 to 0 eV": 0.96, "−0.3 to 0 eV": 0.68, "0 to 0.3 eV": 0.42, "0 to 1.5 eV": 0.15}, "shares_at_the_fermi_level_percent": {"S 3p": 52, "Cu 3d": 43, "Zn 3d": 1, "the rest": 5}, "states_at_the_fermi_level_per_eV_per_atom_of_its_element": {"Cu 3d": 0.54, "Zn 3d": 0.027, "S 3p": 0.64}}, "ground_state": {"method": "r²SCAN", "program": "our DFT code", "energy_above_hull_meV_per_atom": 96, "magnetic_order": "none"}, "notes_on_the_results": {"notes": ["Within 1.5 eV of the Fermi level the density of states, per eV and atom and averaged over about 0.1 eV, is highest (1.17) at −1.30 eV. It stays above half of that from −2.73 to −0.03 eV, which reaches beyond those 1.5 eV. Within 1.5 eV of the Fermi level it is lowest (0.000) at the upper end of that range."]}, "run_times": {"this_property": ["Our DFT code, r²SCAN single point with density of states (9 atoms, 8×8×8 k-mesh, 14×14×14 k-mesh for the density of states): 29 s on 16 vCPUs (AMD EPYC)."]}}